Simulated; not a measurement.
{"conductor": "Ru (hcp)", "boundary": "Σ7 (21-30)[0001] symmetric tilt boundary", "disorientation_deg": 21.8, "guest": "P", "series": ["The resistance that guests add to the Σ7 (21-30)[0001] symmetric tilt boundary of Ru (hcp)", "The resistance that P adds to conductors' grain boundaries"], "method": "Landauer transmission at zero bias between two semi-infinite perfect crystals, from plane-wave PAW DFT in our DFT code, in r²SCAN, PBEsol and LAK (the meta-GGA of Lebeda, Aschebrock and Kümmel), all on one structure. The junction's potential comes from a slab of 109 atoms, with about 15 Å or more of each crystal, k-points that span 38 Å or more, a Gaussian smearing of 0.1 eV and no search for lower electronic states. Each crystal's potential comes from a bulk run of its own. The plane waves fade out smoothly around 450 eV in r²SCAN, 360 eV in PBEsol and 570 eV in LAK. The conductance per area, G, is averaged over the electrons' energies at 300 K, with the atoms at rest, and is summed over 891 inequivalent k-points in r²SCAN, which the program refined. With G₁ and G₂ the perfect crystals' ballistic conductances, the specific resistance is 1/G − (1/G₁ + 1/G₂)/2, a formula that takes the arriving electrons' directions to be randomised. 1 fΩ m² is 10⁻¹⁵ Ω m². Those sizes and methods are of the cell with 3.28 guests per nm². The clean boundary has the same cutoffs, in its own repeat.", "structure_found_by": "The clean boundary is flat, ordered and at 0 K. 1,330 trials on interatomic potentials, ranked by the learned potential PET-MAD, proposed its forms. r²SCAN relaxed the best in a periodic bicrystal, whose boundaries are about 12 Å apart, and this is the lowest that ended soundly, or the simplest that ties with it. It was then set between two perfect crystals at r²SCAN's lattice, which were held at the offset of that bicrystal's grains, and r²SCAN relaxed the 18 Å between them again, in a slab with about 7 Å or more of each. At 1.64 guests per nm², a learned potential proposed the guest's sites, r²SCAN relaxed 7 of them, and the lowest sound one was taken. Each denser cell starts from that site in a smaller repeat, with no new search, so it needn't be the lowest form at its coverage, and whether it would form wasn't calculated. Every cell was relaxed as a bicrystal with guests at one of its two boundaries, whose grains could part and slide, and then between perfect crystals as the clean one was. The guests are an ordered array, and not a random one. The dilute guest had no moment over 0.1 μB, so no cell has spin.", "tests": "On 15 ordered grain boundaries in 11 conductors, 25 Å of each crystal in the slab changed the resistance by at most 0.5%. Relaxing a region about 10 Å thicker around each of those boundaries changed its resistance by at most 2%. As a second code, SIESTA with TBtrans repeated 200 of our smaller ordered boundaries in PBEsol, on the same structures and by the same formula. Of those, 95 had a guest, and 183 were drawn at random. It gave no result on 2 more. Our DFT code's whole resistance differed from SIESTA's by a median 1.3%, and by at most 20%. In seven null tests, in which the guest was the host's own atom in a shaken supercell, the resistance came within 1.5% of the clean boundary's, and our margin for a real change is twice that. Without the refined run, what the guests add in the main method moved by a median 0.2% of the clean boundary's resistance, and by at most 3%, in 51 cells of 19 cases. A null test at copper's coherent twin was then 3.6% off, so without that run the margin is 7% at a boundary that reflects under a tenth.", "lab_check": "We found no usable measurement of what a known amount of an impurity adds to a boundary's resistance. On elemental metals' clean boundaries this method missed its lab check, as in earlier studies, since real polycrystals resisted up to several times as much.", "the_dilute_site": {"about": "In r²SCAN, PBEsol and RPBE, on r²SCAN's structures, scaled to each method's lattice, at a fixed length and at 0 K. A negative energy favours the boundary over the guest's lowest site in the bulk. In 20 tests, twice the area moved such an energy by about 0.04 eV on average (3 to 6% of the mean size), and by 0.2 eV at most. The lab check above isn't of these energies.", "sort": "in place of Ru", "distance_from_the_boundary's_plane_A": 0.74, "segregation_energy_eV": {"r²SCAN": -2.17, "PBEsol": -2.19, "RPBE": -2.04}}, "by_coverage": [{"guests_per_nm2": 1.64, "guests'_spacing_along_their_rows_and_between_those_A": [8.3, 7.3], "doubts": ["Some of these results are doubtful; see the notes after them."], "results": {"r²SCAN": {"specific_resistance_fOhm_m2": 0.695, "conductance_per_fOhm_m2": 0.7266, "perfect_crystal's_ballistic_conductance_per_fOhm_m2": 1.47, "percent_of_channels_reflected": 50.5, "program's_estimate_of_the_k_sum's_error_in_the_conductance_percent": 0.8}, "PBEsol": {"specific_resistance_fOhm_m2": 0.698, "conductance_per_fOhm_m2": 0.7228, "perfect_crystal's_ballistic_conductance_per_fOhm_m2": 1.46, "percent_of_channels_reflected": 50.5, "program's_estimate_of_the_k_sum's_error_in_the_conductance_percent": 0.8}, "LAK": {"specific_resistance_fOhm_m2": 0.699, "conductance_per_fOhm_m2": 0.725, "perfect_crystal's_ballistic_conductance_per_fOhm_m2": 1.47, "percent_of_channels_reflected": 50.7, "program's_estimate_of_the_k_sum's_error_in_the_conductance_percent": 0.8}}, "clean_boundary's_specific_resistance_fOhm_m2": {"r²SCAN": 0.576, "PBEsol": 0.579, "LAK": 0.579}, "added_resistance_fOhm_m2": {"r²SCAN": 0.119, "PBEsol": 0.119, "LAK": 0.121}, "added_as_percent_of_the_clean": {"r²SCAN": 21, "PBEsol": 20, "LAK": 21}, "agreement": "All 3 methods with a value have it raise the resistance, by 20% to 21%.", "in_r²SCAN": {"guest's_neighbours_within_1.25_times_its_shortest_bonds_A": {"Ru": [2.31, 2.32, 2.49, 2.54, 2.55, 2.55, 2.56, 2.57, 2.57]}, "widening_over_the_clean_boundary_A": -0.11, "grains'_slide_from_the_start_A": 0.39, "largest_change_in_a_distance_under_3.5_A_from_the_start_A": 0.35, "guest's_Bader_charge_e": -0.31}, "notes_on_the_results": {"doubts": ["From its start at the searched site the grains slid by 0.4 Å, and neighbours' distances changed by up to 0.3 Å. So the boundary has changed its form, and the added resistance includes that.", "In r²SCAN and PBEsol and LAK this cell or the clean one lacks the second, refined self-consistent run, so their difference is less sure."]}}, {"guests_per_nm2": 3.28, "guests'_spacing_along_their_rows_and_between_those_A": [4.3, 7.2], "doubts": ["Some of these results are doubtful; see the notes after them."], "results": {"r²SCAN": {"specific_resistance_fOhm_m2": 0.829, "conductance_per_fOhm_m2": 0.6614, "perfect_crystal's_ballistic_conductance_per_fOhm_m2": 1.46, "percent_of_channels_reflected": 54.8, "program's_estimate_of_the_k_sum's_error_in_the_conductance_percent": 0.8}, "PBEsol": {"specific_resistance_fOhm_m2": 0.823, "conductance_per_fOhm_m2": 0.6628, "perfect_crystal's_ballistic_conductance_per_fOhm_m2": 1.46, "percent_of_channels_reflected": 54.5, "program's_estimate_of_the_k_sum's_error_in_the_conductance_percent": 0.8}, "LAK": {"specific_resistance_fOhm_m2": 0.843, "conductance_per_fOhm_m2": 0.6555, "perfect_crystal's_ballistic_conductance_per_fOhm_m2": 1.47, "percent_of_channels_reflected": 55.3, "program's_estimate_of_the_k_sum's_error_in_the_conductance_percent": 0.8}}, "clean_boundary's_specific_resistance_fOhm_m2": {"r²SCAN": 0.576, "PBEsol": 0.579, "LAK": 0.579}, "added_resistance_fOhm_m2": {"r²SCAN": 0.253, "PBEsol": 0.243, "LAK": 0.265}, "added_as_percent_of_the_clean": {"r²SCAN": 44, "PBEsol": 42, "LAK": 46}, "agreement": "All 3 methods with a value have it raise the resistance, by 42% to 46%.", "in_r²SCAN": {"guest's_neighbours_within_1.25_times_its_shortest_bonds_A": {"Ru": [2.3, 2.3, 2.51, 2.51, 2.51, 2.51, 2.52, 2.55, 2.56]}, "widening_over_the_clean_boundary_A": -0.18, "grains'_slide_from_the_start_A": 0.41, "largest_change_in_a_distance_under_3.5_A_from_the_start_A": 0.28, "guest's_Bader_charge_e": -0.31}, "notes_on_the_results": {"doubts": ["From its start at the searched site the grains slid by 0.4 Å, and neighbours' distances changed by up to 0.3 Å. So the boundary has changed its form, and the added resistance includes that.", "In r²SCAN and PBEsol and LAK this cell or the clean one lacks the second, refined self-consistent run, so their difference is less sure."]}}], "the_boundary": {"about": "In r²SCAN, for the clean boundary in the periodic bicrystal. A bond joins atoms within 3.24 Å. An atom is disturbed if its neighbours lie, as a root mean square, over a tenth of the shortest bond from their places in either grain.", "lattice_constants_A": [2.704, 2.704, 4.262], "energy_J_m2": 1.841, "excess_volume_A3_per_A2": 0.29, "repeat's_area_A2": 30.5, "the_boundary's_plane_is": "no mirror or glide plane", "disturbed_atoms_per_nm2": 32.8, "net_bonds_missing_per_nm2": 9.8, "shortest_distances_A": {"bicrystal": {"Ru–Ru": 2.38}, "bulk": {"Ru–Ru": 2.64}}}, "structure_at_3.28_guests_per_nm2": {"guest's_place_among_the_atoms_between_counted_from_0": 19, "repeat_in_the_plane_A": [[4.2623, 0.0, 0.0], [0.0, 7.1544, 0.0]], "lower_crystal": {"fills_the_heights_below_A": 3.177, "vectors_A": [[4.2623, 0.0, 0.0], [0.0, 7.1544, 0.0], [0.0, -2.5551, 0.8851]], "atoms_A": [["Ru", 1.066, 1.725, 5.685], ["Ru", 3.197, 3.259, 5.98]]}, "atoms_between_A": [["Ru", 3.197, 3.763, 3.318], ["Ru", 1.066, 6.831, 3.912], ["Ru", 3.197, 1.214, 4.22], ["Ru", 1.066, 4.27, 4.793], ["Ru", 3.197, 5.81, 5.075], ["Ru", 1.066, 1.718, 5.717], ["Ru", 3.197, 3.261, 5.99], ["Ru", 1.066, 6.328, 6.535], ["Ru", 3.197, 0.687, 6.902], ["Ru", 1.066, 3.779, 7.461], ["Ru", 3.197, 5.331, 7.69], ["Ru", 1.066, 1.204, 8.369], ["Ru", 3.197, 2.706, 8.627], ["Ru", 1.066, 5.872, 9.174], ["Ru", 3.197, 0.225, 9.614], ["Ru", 1.066, 3.139, 10.102], ["Ru", 3.197, 4.75, 10.217], ["Ru", 1.066, 0.704, 11.42], ["Ru", 3.197, 2.237, 11.417], ["P", 1.066, 5.337, 11.415], ["Ru", 3.197, 4.758, 12.612], ["Ru", 1.066, 3.148, 12.727], ["Ru", 3.197, 0.23, 13.222], ["Ru", 1.066, 5.88, 13.654], ["Ru", 3.197, 2.716, 14.201], ["Ru", 1.066, 1.213, 14.457], ["Ru", 3.197, 5.336, 15.137], ["Ru", 1.066, 3.783, 15.369], ["Ru", 3.197, 0.694, 15.926], ["Ru", 1.066, 6.334, 16.297], ["Ru", 3.197, 3.27, 16.844], ["Ru", 1.066, 1.726, 17.114], ["Ru", 3.197, 5.822, 17.76], ["Ru", 1.066, 4.284, 18.035], ["Ru", 3.197, 1.224, 18.608], ["Ru", 1.066, 6.845, 18.92], ["Ru", 3.197, 3.772, 19.503], ["Ru", 1.066, 2.24, 19.798], ["Ru", 3.197, 6.333, 20.392], ["Ru", 1.066, 4.797, 20.683], ["Ru", 3.197, 1.73, 21.279]], "upper_crystal": {"fills_the_heights_above_A": 21.423, "vectors_A": [[-4.2623, 0.0, 0.0], [0.0, -7.1544, 0.0], [0.0, 2.5551, 0.8851]], "atoms_A": [["Ru", 3.197, 5.823, 17.735], ["Ru", 1.066, 4.29, 18.03]]}}, "run_times": ["r²SCAN relaxation between two leads, in our DFT code (73 atoms): 12 s on one H200.", "r²SCAN relaxation of a bicrystal and its third vector, in our DFT code (108 atoms): 166 s on 32 vCPUs (AMD EPYC).", "r²SCAN relaxation of a bicrystal and its third vector, in our DFT code (108 atoms): 14 s on one H200.", "r²SCAN relaxation between two leads, in our DFT code, 2 runs (73 to 146 atoms): 87 to 1,122 s each on 32 vCPUs (AMD EPYC, Intel Xeon).", "r²SCAN transmission in our DFT code, 2 runs (109 to 218 atoms): 134 to 281 s each on one H100.", "PBEsol transmission in our DFT code, 2 runs (109 to 218 atoms): 138 to 246 s each on one H100.", "LAK transmission in our DFT code, 2 runs (109 to 218 atoms): 146 to 314 s each on one H100.", "r²SCAN transmission in our DFT code (109 atoms): 1,164 s on 32 vCPUs (Intel Xeon).", "PBEsol transmission in our DFT code (109 atoms): 3,491 s on 32 vCPUs (Intel Xeon).", "LAK transmission in our DFT code (109 atoms): 3,828 s on 32 vCPUs (Intel Xeon).", "r²SCAN relaxation of a bicrystal and its third vector, in our DFT code, 2 runs (54 atoms): 72 to 105 s each on 16 vCPUs (AMD EPYC)."]}